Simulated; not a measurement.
{"formula": "CeFeI6", "space_group": "P-31m", "property": "electric field gradients and quadrupole couplings", "method": {"name": "r²SCAN+U+rVV10 (U = 2.5 eV on Fe)", "program": "dft", "known_error": "In our tests on 74 crystals, none a known magnet or with a U, 83 quadrupole couplings lay typically 10% from the measured ones, but small ones can be far off, and in four salts with nearly degenerate d orbitals Fe's Mössbauer splittings were mostly 1.6 to 3 times too large."}, "notes": ["The gradients are for atoms at rest. Vzz is the tensor's principal value of largest size. A coupling is the size of eQVzz/h, for the isotope's tabulated quadrupole moment Q (Stone, IAEA, INDC(NDS)-0833, 2021).", "Spin–orbit coupling is left out, which can move the gradients at and beside Ce and I. In our tests it moved some heavy elements' by next to nothing, and Bi's in Bi₂Se₃ by over half.", "The gradients are those of the magnetic state, whose order, uneven filling of the orbitals or slight distortion can give a site a gradient or an asymmetry that the structure's symmetry forbids. Where it makes a site's atoms differ, the largest is given. An NQR line leaves out the hyperfine field of that order, which would split it.", "The remaining notes are on the crystal's structure and ground state.", "r²SCAN leaves the 4f electron of trivalent Ce at the Fermi level, which can make an insulator a metal. A partly filled 4f shell has several states in r²SCAN, and a calculation can end in one that is up to 0.1 eV per atom above the lowest.", "In our tests on five chlorides and bromides, the gap in r²SCAN with a U was up to 1.5 eV too narrow.", "r²SCAN+U+rVV10 can choose the wrong magnetic order, or give one to a crystal that really has none."], "caution": "Some of these results are doubtful; see the notes after them.", "values": {"sites": {"Ce": {"Vzz_1e21_V_per_m2": null}, "Fe": {"Vzz_1e21_V_per_m2": -18.8, "asymmetry": 0.0}, "I": {"Vzz_1e21_V_per_m2": 20.0, "asymmetry": 0.94, "Vzz_axis": "towards a neighbouring Fe", "isotope": "127I", "quadrupole_coupling_size_MHz": 333, "highest_NQR_line_MHz": 88.9}}}, "structure": {"cell": {"a": 7.257, "c": 6.972}, "sites": [["Ce", "1a", 0, 0, 0], ["Fe", "1b", 0, 0, 0.5], ["I", "6k", 0.3253, 0, 0.2674]], "relaxed_in": "r²SCAN+U+rVV10 (U = 2.5 eV on Fe)", "starting_structure": "a calculated one from the Alexandria database"}, "ground_state": {"method": "r²SCAN+U+rVV10", "program": "dft", "energy_above_hull_meV_per_atom": 45, "magnetic_order": "antiferromagnetic"}, "notes_on_the_results": {"notes": ["In 10²¹ V/m², Vzz comes out as −4.47 (asymmetry 0.00) at Ce. That isn't given as a value, since the f shell may be partly filled, and this calculation can't be relied on for which of its orbitals are filled.", "By Löwdin's projections, I's p orbital along the axis of Vzz holds 1.71 electrons, and the two across it 1.78 each on average. These counts move charge from anions to cations, so they compare only between sites with like neighbours, and to about 0.03 electron. In our tests an imbalance of under 0.2 electron followed the gradient poorly.", "Where the asymmetry is near 1, Vzz's sign and axis say little.", "The remaining notes are on the crystal's structure and ground state.", "The crystal's relaxation began in space group C2/m with 8 atoms in the primitive cell, and ended within 0.03 Å of the higher symmetry of space group P-31m.", "The electrons with a U may settle in several states, and this is the lowest that a search found in this cell.", "Its Ce comes out tetravalent, with no moment, which is doubtful in a compound without N, O, F or Cl: in our tests Ce was trivalent in all 30 such compounds that had a gap and a measured structure, though most of their formulas ask for that. So the real crystal, if it exists, may have moments on Ce, and then a narrower gap or none, whatever the method's usual error."]}, "run_times": {"this_property": ["r²SCAN+U+rVV10 single point with electric field gradients (16 atoms, 80 k-points, spin-polarised): 2.3 min on 16 vCPUs (Intel Xeon).", "r²SCAN+U+rVV10 single point (16 atoms, 80 k-points, spin-polarised): 2.1 min on 16 vCPUs (Intel Xeon).", "Together these used 70 vCPU-minutes."]}}